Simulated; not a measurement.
{"formula": "AgHg2BSe4", "space_group": "I-4", "property": "surface energy and band edges", "of": {"face": "(1 1 0)", "termination": "half a plane of AgHg, with Se at 0.38 Å beneath it as cut"}, "method": {"name": "r²SCAN+rVV10 on a slab", "program": "dft"}, "notes": ["The cut leaves half of one plane on each side, and a face that ends in a whole plane can have very different values.", "The cut breaks 8.6 Hg–Se (2.66 to 2.71 Å) and 4.3 Ag–Se (2.60 Å) bonds per nm², for the two new faces together.", "The slab is bare and stoichiometric. A learned potential (PET-OMat) chose its cut and starting positions, from which r²SCAN+rVV10 relaxed it, with its middle held.", "The values leave out spin–orbit coupling.", "The remaining notes are on the crystal's structure and ground state.", "r²SCAN+rVV10 puts Cu's and Ag's filled d levels too high, so such a compound's gap is typically 0.6 to 1.1 eV too narrow, and can close.", "With spin–orbit coupling a gap in r²SCAN+rVV10 is usually too narrow, so it needn't be nearer the real one than the gap without."], "caution": "Some of these results are doubtful; see the notes after them.", "values": {"surface_energy_J_per_m2": null, "ionisation_energy_eV": null, "electron_affinity_eV": null}, "structure": {"cell": {"a": 5.777, "c": 11.376}, "sites": [["Ag", "2a", 0, 0, 0], ["Hg", "2b", 0, 0, 0.5], ["Hg", "2c", 0, 0.5, 0.25], ["B", "2d", 0, 0.5, 0.75], ["Se", "8g", 0.1994, 0.2916, 0.8583]], "relaxed_in": "r²SCAN+rVV10", "starting_structure": "a calculated one from the Alexandria database", "slab": {"atoms": 80, "thickness_A": 20.4, "surface_cell": {"a": 8.17, "b": 11.38, "gamma": 90.0}}}, "ground_state": {"method": "r²SCAN+rVV10", "program": "dft", "energy_above_hull_meV_per_atom": 49, "magnetic_order": "none"}, "notes_on_the_results": {"notes": ["More than 3.5 Å below the face, neighbouring atoms move 0.7 Å against each other as the slab relaxes, so it may no longer be a piece of this crystal. So its figures are unreliable, and none is given as a value."], "on_the_method": {"known_error": "None applies, since it gives no value."}}, "run_times": {"this_property": ["The learned potential PET-OMat, first guess at the structure, which DFT may not use (8 atoms): 9 s on 4 vCPUs (AMD EPYC).", "The learned potential PET-OMat, screening and relaxations of candidate slabs, 4 runs (at most 128 atoms): from 1.7 min (1 face) to 8.9 min (13 faces) on 16 vCPUs (AMD EPYC), summing to 14 min.", "r²SCAN+rVV10 single point, 19 runs: from 20 s (48 atoms, 3 k-points, cell with vacuum) to 13 min (144 atoms, 20 k-points, cell with vacuum) on 16 vCPUs (AMD EPYC), summing to 45 min.", "r²SCAN+rVV10 single point, 9 runs: from 19 s (8 atoms, 144 k-points) to 2.8 min (48 atoms, 10 k-points, cell with vacuum) on 4 vCPUs, summing to 9.7 min.", "r²SCAN+rVV10 relaxation in a fixed cell, 2 runs (48 atoms, cell with vacuum): 7 s (8 k-points, 7 steps) and 7 s (6 k-points, 10 steps) on one H100 GPU.", "r²SCAN+rVV10 relaxation in a fixed cell, 2 runs (cell with vacuum): 3.2 min (80 atoms, 6 k-points, 10 steps) and 3.4 min (72 atoms, 8 k-points, 9 steps) on 16 vCPUs (AMD EPYC).", "r²SCAN+rVV10 single point with band energies, 2 runs (cell with vacuum): 3.8 min (80 atoms, 12 k-points, bands at 14 k-points) and 4.0 min (72 atoms, 10 k-points, bands at 22 k-points) on 16 vCPUs (AMD EPYC).", "r²SCAN+rVV10 single point with band energies, 2 runs (8 atoms, bands at 1 k-point): 10 s (75 k-points) and 10 s (5×5×5 k-mesh) on 4 vCPUs (AMD EPYC).", "HSE06 single point with band energies, 2 runs (8 atoms, 75 k-points): 31 s (bands at 2 k-points) and 33 s (bands at 3 k-points) on 16 vCPUs (AMD EPYC).", "HSE06 single point (8 atoms, 75 k-points): 37 s on 16 vCPUs (AMD EPYC).", "HSE06 single point (48 atoms, 3 k-points, cell with vacuum): 2.6 min on 16 vCPUs (AMD EPYC).", "Together these used 21 vCPU-hours and 14 s of an H100.", "These runs were for 7 cuts of its faces together."]}}